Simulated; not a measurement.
{"formula": "Li3Al2CrO6", "space_group": "C2/m", "property": "magnetocrystalline anisotropy and orbital moments", "method": {"name": "r²SCAN with spin–orbit coupling, in the projected form, by second variation", "program": "dft", "known_error": "On insulators with first-row d³ or high-spin d⁵ ions in our tests, it missed the measured anisotropy by up to 0.35 meV per magnetic atom. On eight of those in the DFT code, second variation missed by up to 0.13 meV, which was half of that crystal's measured value, and gave the wrong sign for one with a tiny anisotropy. r²SCAN has no unique form for spins that can tilt. On 60 random magnets with small cells, in the DFT code but with older PAW data and coarser k-meshes, the spin–orbit part in its multicollinear form, which we trust less, differed from the projected form's by a median of 21%, and had the other sign for 6. In the projected form, second variation came within 10% of self-consistent runs for 56 of the 58 of those that had both."}, "notes": ["These values belong to the calculated collinear order, which may well not be the real one, and another order would have others.", "Spin–orbit coupling is added to the collinear state by second variation. In r²SCAN the spin moments within atomic spheres are Cr ±2.40 μB. This calculation leaves out the U, so its moments and gap differ from the ground state's. Without spin–orbit coupling, and on a rough k-mesh, the gap is about 3.8 eV.", "The anisotropy is for 0 K, and includes the dipolar energy. We haven't tested the orbital moments against measurements.", "The remaining notes are on the crystal's structure and ground state.", "In our tests on oxides, the gap in r²SCAN with a U missed measured ones by 0.5 eV on average, and was about as often too wide as too narrow.", "r²SCAN+U can choose the wrong magnetic order, or give one to a crystal that really has none."], "caution": "Some of these results are doubtful; see the notes after them.", "values": {"anisotropy_constant_MJ_per_m3": 0.083, "anisotropy_energy_meV_per_magnetic_atom": 0.051, "easy_axis": "[0.36 0 1]", "hard_axis": "b", "direction_is_clear_of_the_known_error": false, "orbital_moments_μB": {"spins along [0.36 0 1]": {"Cr": -0.022}, "spins along [1 0 −0.02]": {"Cr": -0.02}}}, "structure": {"cell": {"a": 4.916, "b": 8.518, "c": 5.014, "beta": 109.07}, "sites": [["Li", "2a", 0, 0, 0], ["Li", "4g", 0, 0.3327, 0], ["Al", "4h", 0, 0.1667, 0.5], ["Cr", "2d", 0, 0.5, 0.5], ["O", "4i", 0.2282, 0, 0.719], ["O", "8j", 0.2451, 0.3277, 0.718]], "relaxed_in": "r²SCAN+U (U = 1 eV on Cr)", "starting_structure": "a calculated one from the Materials Project"}, "ground_state": {"method": "r²SCAN+U", "program": "dft", "energy_above_hull_meV_per_atom": 6, "magnetic_order": "antiferromagnetic"}, "notes_on_the_results": {"notes": ["In the calculated order, spins are opposed in 2/3 of the Cr–Cr pairs at 4.92 Å and in all at 5.01 Å. The real crystal's pattern can be another.", "The easiest direction comes out as [0.36 0 1]. Spins along [1 0 −0.02] cost 0.051 meV per magnetic atom more, and along b, the hardest, 0.065. The barrier between the first two is K = 0.083 MJ/m³. In our tests on insulators semilocal functionals have missed by as much as this K, so which direction is easiest is in some doubt.", "In meV per magnetic atom, the energy along [1 0 −0.02] less that along [0.36 0 1] is made of +0.062 from spin–orbit coupling in second variation and −0.011 from the dipolar fields between the atoms (without a sample's shape). Half the change in each element's spin–orbit energy is Li +0.000, Al +0.000, Cr +0.060, O +0.002. That splits what two elements cause together equally between them, and would add up to the first part if second order were exact.", "Orbital moments are means over a site's atoms, projected on orthogonalised (Löwdin) atomic orbitals, in second variation, and positive where parallel to the atom's spin.", "The dipolar part is summed over the spin density of the run without spin–orbit coupling. It leaves out each atom's field on itself, taking an atom to be all the points that lie nearest to it. With touching spheres as the atoms, it would be −0.005 meV per magnetic atom, in place of −0.011.", "In its projected form, r²SCAN sees the spin density only along the direction that is being tested, so a tilt of the spins away from that direction has no exchange field.", "The finest k-mesh has 432 points, with a smearing of 0.05 eV. The directions are compared by their free energies at that smearing. The PAW data and the cutoff, of 594 eV, are the defaults of the DFT code."]}, "run_times": {"this_property": ["r²SCAN single point (24 atoms, 54 k-points, spin-polarised): 15 s on 4 vCPUs (Intel Xeon).", "NumPy and SciPy, dipolar sum over the spin density: 9 s on 4 vCPUs (Intel Xeon).", "r²SCAN single point with force-theorem magnetic anisotropy, continued from the converged state (24 atoms, 54 k-points, 432-point k-mesh for the non-self-consistent bands, spin-polarised): 3.2 min on 4 vCPUs (Intel Xeon).", "Together these used 14 vCPU-minutes."]}}